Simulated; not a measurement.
{"formula": "SrAgIn6", "space_group": "P4/mmm", "property": "relaxed structure and formation energy", "method": {"name": "r²SCAN", "program": "dft", "known_error": "On alloys and other crystals with few anions or none in our tests, it missed measured formation enthalpies by 0.05 eV per atom and volumes by 1.5% on average. Its competing phases and elements may have used any of our builds. Put on one zero, their energies agreed within 0.13 meV per atom in nine of ten, but about one magnetic run in fifty ended in another state."}, "notes": ["A learned potential took the relaxation's first steps, and DFT finished it. No distortion of lower symmetry was looked for, except any that an order of spins or orbitals brings, so the crystal may be unstable against one.", "The hull is built from a list of measured and predicted phases of these elements, in the same method. Most of those were relaxed by a learned potential and then loosely by DFT, which in a few left the potential's cell as it was.", "In our tests the cohesive energies of 22 transition metals missed by 0.4 eV per atom on average, and a compound carries its elements' errors in proportion.", "The states at the Fermi level are averaged over about 0.1 eV.", "A label such as In1 counts that element's sites, in the structure's order.", "The formation energy is relative to fcc Sr (ferromagnetic in r²SCAN, unlike the real metal; the moments lower that metal by about 8 meV per Sr atom), fcc Ag and tetragonal In.", "Our list of phases has no other structure of this formula, so none was compared."], "structure": {"cell": {"a": 4.931, "c": 8.945}, "sites": [["Sr", "1a", 0, 0, 0], ["Ag", "1b", 0, 0, 0.5], ["In", "2h", 0.5, 0.5, 0.1541], ["In", "4i", 0, 0.5, 0.3312]], "relaxed_in": "r²SCAN", "before_relaxation": {"source": "a calculated one from the Alexandria database", "space_group": "P4/mmm", "cell": {"a": 4.992, "c": 9.035}, "sites": [["Sr", "1a", 0, 0, 0], ["Ag", "1b", 0, 0, 0.5], ["In", "2h", 0.5, 0.5, 0.1535], ["In", "4i", 0, 0.5, 0.3308]]}}, "values": {"formation_energy_eV_per_atom": -0.281, "energy_above_hull_meV_per_atom": 2, "cohesive_energy_eV_per_atom": 2.66, "band_gap_eV": 0.0, "states_at_fermi_level_per_eV_per_atom": 0.26, "unenhanced_sommerfeld_coefficient_mJ_per_K2_per_mol_of_atoms": 0.6, "density_g_per_cm3": 6.75, "volume_Å3_per_atom": 27.19, "magnetic_order": "none", "dimensions_of_bonding": 3, "is_polar": false, "nearest_neighbours_Å": {"In–In": 2.76, "Ag–In": 2.89, "Sr–In": 3.75}, "neighbours": {"Sr": "16 In (8 at 3.75 and 8 at 3.85 Å)", "Ag": "8 In at 2.89 Å [cube]", "In1": "5 In (1 at 2.76 and 4 at 2.93 Å) and 4 Sr at 3.75 Å", "In2": "2 Ag at 2.89 Å, 7 In (2 at 2.93, 1 at 3.02 and 4 at 3.49 Å) and 2 Sr at 3.85 Å"}, "lowest_mixture_of_other_formulas": [{"formula": "Sr2AgIn12", "space_group": "P4/nbm", "share_of_atoms": 0.852, "formation_energy_eV_per_atom": -0.295, "structure_is_from": "Alexandria"}, {"formula": "SrAg6In6", "space_group": "Immm", "share_of_atoms": 0.148, "formation_energy_eV_per_atom": -0.208, "structure_is_from": "Alexandria"}], "energy_above_that_mixture_meV_per_atom": 2}, "notes_on_the_results": {"notes": ["The relaxed crystal is itself among the listed phases, one from Alexandria.", "No moments survive from a start with parallel spins."]}, "run_times": {"relaxation_and_ground_state": ["The learned potential PET-MAD, first guess at the structure, which DFT may not use (8 atoms): 13 s on 4 vCPUs (AMD EPYC).", "r²SCAN single point, 4 runs (8 atoms): from 7 s (150 k-points, light settings) to 20 s (392 k-points) on 4 vCPUs, summing to 50 s.", "r²SCAN relaxation (8 atoms, 192 k-points, 5 steps): 21 s on 4 vCPUs (Intel Xeon).", "r²SCAN relaxation (8 atoms, 392 k-points, 5 steps): 9 s on 16 vCPUs (AMD EPYC).", "r²SCAN single point with band energies (8 atoms, 192 k-points, bands at 123 k-points): 9 s on 16 vCPUs (AMD EPYC).", "Together these used 10 vCPU-minutes."]}}